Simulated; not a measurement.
{"material": "amorphous SiO₂/largely crystalline HfO₂ with an oxide layer of 75% Ca and 25% P", "family": "dipole layers between amorphous silica and largely crystalline hafnia", "design": {"dopant": "P", "codopant": "Ca", "share": 75}, "added_cations_1e14_per_cm2": {"Ca": 5.44, "P": 1.81}, "method": "Learned potentials made this structure. NEP89 quenched the two films, and PET-MAD relaxed them, and then, with every mass set to 25 u, melted the middle of the stack at 5000 K, held it at 3200 K for 4.5 ps, cooled it to 1400 K in 9 ps and then to 100 K, and relaxed it. r²SCAN at 500 eV (PAW, Γ point, dipole correction) then relaxed it for up to 12 steps, towards 0.12 eV/Å. Atoms tagged 0 stayed where the potentials put them, and those tagged 2 moved as one body. The undoped stacks' and crystalline oxides' values were calculated beforehand in the DFT code, with the same PAW files. A threshold shift is the vacuum step of a blank, which is the same stack with a layer of HfO₂, less this stack's. In trials with P alone, no chain of bonds joined the silica to the hafnia in 3 of 16 cells. The shift of such a cell is that of two separate faces with the oxide between them, and not of a bonded gate stack.", "check_against_measurements": "This method missed its check: for six elements, differences between mean shifts were 0.32 V off, where 0.25 was allowed and predicting no change gives 0.44. That supports a large change's direction, and not its size. The other quantities are unchecked. No measured shift was compared for Ca. No measured shift was compared for P.", "limits": "There is no silicon channel, gate metal or fixed charge, and the layer was put at the interface by hand. The potentials have no explicit long-range electrostatics. PET-MAD's energies favour large dipoles more than r²SCAN's do, so it probably exaggerates differences between layers. The slab's free faces can set its gap. The melt's height is fixed by an assumed volume for each oxide, which the added thickness mostly repeats.", "note": "This is one small glass. Its step scatters from glass to glass by 0.6 to 1.2 V, depending on the layer, so only the mean of many is a prediction. A state's shares are as the DFT code divides it among the atoms, and another division would give other shares.", "zero_of_the_shifts": "The blank only adds HfO₂ to HfO₂, which should shift nothing, yet its vacuum step lies 0.26 ± 0.05 V from that of the stack with no layer, for an unknown cause. So the zero of these shifts is unsure by about that much, and those from the blank were mostly more negative than the measured ones.", "threshold_shift_of_all_cells_V": {"mean": -0.69, "standard_error": 0.088, "cells": 128, "mean_from_the_stack_with_no_layer": -0.425}, "r2SCAN": {"vacuum_step_hafnia_less_silica_eV": -1.487, "slab_gap_eV": 4.014, "highest_filled_state_shares": {"Si": 0.04, "O": 0.94, "Hf": 0.0, "Ca": 0.02, "P": 0.0}, "lowest_empty_state_shares": {"Si": 0.0, "O": 0.4, "Hf": 0.6, "Ca": 0.0, "P": 0.0}, "threshold_shift_V": -0.605, "largest_force_left_eV_per_angstrom": 0.093, "dopants": {"Ca": {"effective_coordination_number": 4.46, "oxygen_bond_angstrom": 2.314, "share_of_its_oxygens_on_Si": 0.52, "share_of_its_oxygens_on_Hf": 0.43}, "P": {"effective_coordination_number": 3.94, "oxygen_bond_angstrom": 1.548, "share_of_its_oxygens_on_Si": 0.12, "share_of_its_oxygens_on_Hf": 0.5}}, "Si_O_Si_bridges": 44, "oxygens_on_one_Si": 8, "O_O_bonds": 0}, "structure_from_the_learned_potentials": {"cell_angstrom": [10.5, 10.5, 29.0], "elements": "Si O Si Si Si O O O O Si O O Si O O O O O Si O O Si O O Si Si O Si O Si O O O O Si O O Si O Si O O O Si Si O Si Si Si O Si O O O Si O O O O O O O O Si O O O O O Si O O O Hf Hf Hf Hf Hf Hf O Hf O Hf O O O O O Hf Hf O O O O Hf O O O Hf O O O O O Hf O O O O Hf Hf Hf Hf O O O O O O O O Hf O Hf O O O Hf O O O O Hf O O O O Hf O Hf O O Hf O O O Ca Ca O O O O O O Ca O Ca O P O P Ca Ca", "tags": "1111011000111011111000110010011000100100011110010011110001100100001101111212212111112121222112222111121212112122121122111121122111221122222212221111111111111111111", "positions_angstrom": [[6.514, 7.208, 11.876], [9.607, 9.7, 11.893], [5.357, 4.403, 11.597], [2.674, 7.911, 9.42], [8.864, 7.868, 6.332], [10.152, 1.828, 11.798], [2.394, 7.831, 10.973], [5.533, 2.681, 6.669], [7.373, 4.471, 6.029], [2.384, 2.802, 8.884], [2.915, 2.919, 14.191], [9.204, 3.682, 10.212], [3.216, 4.448, 13.759], [10.433, 10.126, 8.56], [3.478, 9.437, 9.436], [8.765, 0.947, 9.832], [6.67, 7.78, 10.315], [3.233, 1.638, 9.66], [8.002, 7.367, 9.394], [9.747, 3.645, 5.38], [7.304, 3.575, 8.473], [9.928, 2.061, 5.76], [4.18, 5.157, 14.8], [3.36, 0.335, 15.096], [4.35, 5.27, 8.789], [6.373, 3.944, 7.179], [4.737, 2.324, 16.162], [0.784, 9.171, 7.548], [3.167, 4.187, 8.67], [0.363, 5.579, 13.211], [0.292, 4.406, 12.097], [6.188, 0.344, 5.65], [8.029, 0.079, 7.496], [1.421, 7.861, 8.233], [0.004, 3.226, 11.032], [2.064, 2.247, 7.421], [4.922, 0.519, 8.003], [6.006, 1.259, 11.914], [10.311, 8.581, 6.411], [8.949, 4.845, 6.162], [3.718, 6.763, 8.868], [10.471, 7.071, 12.632], [5.922, 2.884, 11.721], [8.536, 4.444, 9.0], [4.214, 0.382, 9.4], [1.906, 10.106, 6.864], [2.13, 1.106, 6.288], [9.054, 0.672, 11.42], [5.07, 1.144, 6.503], [5.334, 5.141, 7.52], [3.271, 1.923, 15.463], [6.375, 5.584, 12.112], [5.286, 0.424, 10.635], [9.309, 7.793, 10.261], [7.746, 10.481, 5.89], [3.649, 1.097, 5.704], [9.071, 6.394, 5.656], [5.193, 4.815, 10.061], [3.889, 4.459, 12.28], [9.815, 1.931, 7.389], [0.899, 1.515, 5.289], [5.239, 0.626, 13.145], [9.45, 4.824, 7.719], [9.256, 0.728, 8.328], [8.181, 7.773, 7.817], [7.981, 8.925, 5.45], [1.912, 5.513, 13.737], [7.592, 0.9, 12.063], [8.751, 1.072, 5.173], [9.414, 8.074, 11.864], [7.883, 5.788, 9.536], [1.153, 3.052, 9.908], [1.753, 7.959, 16.335], [6.979, 9.174, 23.398], [5.278, 7.552, 18.36], [8.729, 6.589, 22.299], [5.227, 1.338, 22.297], [3.506, 4.944, 19.693], [5.227, 6.587, 22.3], [6.984, 6.159, 18.18], [7.029, 4.846, 19.677], [6.828, 0.981, 18.176], [8.519, 2.277, 18.02], [6.792, 3.485, 17.989], [1.726, 10.468, 23.768], [8.908, 3.853, 19.43], [10.482, 5.181, 21.82], [1.832, 6.333, 20.182], [10.478, 9.176, 23.399], [1.727, 6.588, 22.304], [10.475, 10.43, 21.815], [1.442, 9.186, 19.3], [1.754, 1.071, 20.185], [3.476, 10.425, 21.813], [10.478, 3.924, 23.401], [6.979, 2.451, 22.009], [1.726, 2.774, 23.824], [5.197, 6.282, 20.104], [8.625, 7.542, 18.24], [3.517, 6.164, 18.08], [8.654, 6.347, 20.141], [8.729, 8.025, 23.826], [3.566, 3.508, 18.23], [5.227, 10.466, 23.769], [7.005, 10.115, 19.674], [10.479, 7.706, 22.009], [7.458, 4.988, 15.097], [6.95, 8.718, 18.134], [8.726, 10.467, 23.773], [3.512, 10.073, 19.716], [8.729, 1.338, 22.298], [3.478, 9.174, 23.397], [10.381, 10.439, 19.703], [1.728, 8.028, 23.827], [5.207, 1.034, 20.193], [7.597, 9.527, 15.369], [6.98, 10.424, 21.813], [3.477, 7.7, 22.011], [5.281, 9.026, 19.98], [8.888, 9.049, 19.726], [5.341, 7.29, 16.309], [5.179, 2.259, 18.542], [10.478, 2.458, 22.006], [1.91, 2.239, 18.415], [0.024, 6.621, 18.331], [6.979, 7.701, 22.01], [8.725, 5.216, 23.77], [1.924, 7.503, 18.209], [8.624, 1.131, 20.061], [10.019, 10.139, 14.862], [5.228, 2.774, 23.823], [3.474, 5.173, 21.817], [10.451, 5.192, 19.746], [1.462, 3.892, 19.491], [6.976, 5.175, 21.815], [3.477, 2.451, 22.01], [5.226, 5.215, 23.773], [3.477, 3.922, 23.4], [8.73, 2.775, 23.826], [1.725, 1.34, 22.295], [3.524, 0.935, 18.275], [5.228, 8.025, 23.824], [6.978, 3.922, 23.398], [1.728, 5.217, 23.78], [7.976, 7.626, 12.565], [8.866, 6.596, 16.268], [7.05, 7.396, 14.864], [3.448, 7.181, 15.171], [9.437, 9.344, 17.152], [9.247, 4.025, 16.653], [1.935, 2.032, 16.414], [5.284, 3.752, 19.994], [9.892, 5.185, 14.477], [8.581, 1.118, 16.297], [3.902, 9.31, 11.967], [3.619, 8.727, 18.187], [5.746, 0.41, 15.301], [5.395, 7.905, 12.794], [8.913, 10.145, 15.889], [10.488, 1.417, 18.26], [8.861, 5.141, 15.69], [5.59, 4.728, 16.379], [1.39, 10.162, 16.038]]}, "structure_after_r2SCAN": {"cell_angstrom": [10.5, 10.5, 29.0], "elements": "Si O Si Si Si O O O O Si O O Si O O O O O Si O O Si O O Si Si O Si O Si O O O O Si O O Si O Si O O O Si Si O Si Si Si O Si O O O Si O O O O O O O O Si O O O O O Si O O O Hf Hf Hf Hf Hf Hf O Hf O Hf O O O O O Hf Hf O O O O Hf O O O Hf O O O O O Hf O O O O Hf Hf Hf Hf O O O O O O O O Hf O Hf O O O Hf O O O O Hf O O O O Hf O Hf O O Hf O O O Ca Ca O O O O O O Ca O Ca O P O P Ca Ca", "tags": "1111011000111011111000110010011000100100011110010011110001100100001101111212212111112121222112222111121212112122121122111121122111221122222212221111111111111111111", "positions_angstrom": [[6.447, 7.257, 11.761], [9.554, 9.816, 11.93], [5.302, 4.472, 11.564], [2.672, 7.914, 9.416], [8.864, 7.868, 6.332], [10.144, 1.898, 11.824], [2.358, 7.854, 10.961], [5.533, 2.681, 6.669], [7.373, 4.471, 6.029], [2.384, 2.802, 8.884], [2.768, 3.185, 13.972], [9.209, 3.649, 10.175], [3.107, 4.708, 13.572], [10.433, 10.126, 8.56], [3.489, 9.439, 9.442], [8.771, 0.978, 9.829], [6.602, 7.766, 10.191], [3.212, 1.625, 9.651], [7.984, 7.386, 9.369], [9.747, 3.645, 5.38], [7.304, 3.575, 8.473], [9.928, 2.061, 5.76], [4.054, 5.433, 14.61], [3.141, 0.691, 15.027], [4.35, 5.27, 8.789], [6.373, 3.944, 7.179], [4.43, 2.724, 16.064], [0.784, 9.171, 7.548], [3.167, 4.187, 8.67], [0.229, 5.745, 13.135], [0.178, 4.508, 12.091], [6.188, 0.344, 5.65], [8.029, 0.079, 7.496], [1.421, 7.861, 8.233], [0.002, 3.282, 11.039], [2.064, 2.247, 7.421], [4.922, 0.519, 8.003], [5.943, 1.318, 11.965], [10.311, 8.581, 6.411], [8.949, 4.845, 6.162], [3.718, 6.763, 8.868], [10.387, 7.218, 12.53], [5.784, 2.948, 11.832], [8.538, 4.448, 8.998], [4.218, 0.387, 9.405], [1.906, 10.106, 6.864], [2.13, 1.106, 6.288], [9.013, 0.782, 11.432], [5.07, 1.144, 6.503], [5.334, 5.141, 7.52], [3.007, 2.278, 15.319], [6.32, 5.65, 12.06], [5.26, 0.478, 10.662], [9.236, 7.969, 10.209], [7.746, 10.481, 5.89], [3.649, 1.097, 5.704], [9.071, 6.394, 5.656], [5.252, 4.769, 9.999], [3.786, 4.683, 12.104], [9.815, 1.931, 7.389], [0.899, 1.515, 5.289], [5.197, 0.646, 13.187], [9.45, 4.824, 7.719], [9.256, 0.728, 8.328], [8.181, 7.773, 7.817], [7.981, 8.925, 5.45], [1.78, 5.727, 13.639], [7.546, 1.04, 12.043], [8.751, 1.072, 5.173], [9.32, 8.213, 11.807], [7.985, 5.809, 9.598], [1.182, 3.096, 9.947], [1.252, 8.304, 16.15], [6.502, 9.648, 23.142], [4.818, 8.027, 18.097], [8.252, 7.064, 22.043], [4.749, 1.812, 22.04], [3.048, 5.415, 19.43], [4.75, 7.062, 22.044], [6.533, 6.603, 17.91], [6.56, 5.317, 19.451], [6.333, 1.399, 17.906], [8.082, 2.716, 17.859], [6.382, 3.919, 17.827], [1.249, 10.943, 23.511], [8.427, 4.305, 19.295], [10.005, 5.656, 21.564], [1.386, 6.796, 19.932], [10.001, 9.651, 23.143], [1.25, 7.062, 22.047], [9.997, 10.905, 21.558], [0.989, 9.652, 19.098], [1.278, 1.544, 19.927], [2.998, 10.9, 21.556], [10.001, 4.399, 23.144], [6.502, 2.925, 21.752], [1.248, 3.249, 23.568], [4.721, 6.76, 19.835], [8.176, 8.007, 18.056], [3.044, 6.624, 17.773], [8.163, 6.821, 19.892], [8.252, 8.5, 23.57], [3.099, 3.964, 18.005], [4.75, 10.941, 23.513], [6.519, 10.572, 19.438], [10.002, 8.181, 21.752], [7.278, 5.398, 14.848], [6.504, 9.182, 17.895], [8.248, 10.942, 23.517], [3.031, 10.536, 19.476], [8.252, 1.813, 22.042], [3.001, 9.648, 23.141], [9.904, 10.88, 19.41], [1.25, 8.502, 23.571], [4.741, 1.494, 19.952], [7.404, 9.88, 15.256], [6.502, 10.898, 21.557], [3.0, 8.175, 21.755], [4.804, 9.486, 19.717], [8.393, 9.503, 19.562], [4.947, 7.81, 16.062], [4.719, 2.724, 18.31], [10.0, 2.933, 21.75], [1.455, 2.706, 18.158], [-0.45, 7.097, 18.159], [6.502, 8.175, 21.753], [8.248, 5.691, 23.514], [1.44, 7.95, 18.034], [8.146, 1.597, 19.775], [9.777, 10.673, 14.81], [4.751, 3.249, 23.567], [2.997, 5.648, 21.561], [9.972, 5.619, 19.507], [0.994, 4.371, 19.224], [6.498, 5.649, 21.559], [3.0, 2.926, 21.753], [4.748, 5.69, 23.517], [2.999, 4.397, 23.144], [8.252, 3.25, 23.57], [1.248, 1.814, 22.039], [3.06, 1.383, 18.042], [4.751, 8.5, 23.567], [6.501, 4.397, 23.142], [1.25, 5.692, 23.523], [7.883, 7.739, 12.469], [8.556, 7.063, 16.06], [6.708, 7.845, 14.638], [2.965, 7.256, 15.259], [9.125, 9.92, 17.129], [8.912, 4.534, 16.61], [1.606, 2.455, 16.163], [4.809, 4.238, 19.756], [9.775, 5.5, 14.449], [8.146, 1.586, 16.11], [3.803, 9.388, 11.961], [3.134, 9.187, 17.937], [5.49, 0.673, 15.431], [5.336, 8.004, 12.627], [8.634, 10.636, 15.783], [10.04, 1.926, 18.029], [8.624, 5.591, 15.542], [5.48, 5.126, 16.145], [1.181, 10.528, 15.88]]}, "run_times": ["melt and quench of 2 cells with the learned potential PET-MAD, 64 runs (163 atoms): 2,156 to 5,299 s each on 4 vCPUs (AMD EPYC, Intel Xeon).", "r²SCAN relaxation, 128 runs (163 atoms): 114 to 1,486 s each on 16 vCPUs (AMD EPYC, Intel Xeon).", "HSE06 single point, 4 runs (163 atoms): 415 to 686 s each on 16 vCPUs (AMD EPYC, Intel Xeon)."]}